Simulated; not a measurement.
{"formula": "Ta2RuPtSn2", "space_group": "I-42d", "property": "point defect", "of": {"defect": "Sb on Sn's site"}, "method": {"name": "r²SCAN supercell at one k-point, searched from several starting structures in PBEsol, corrected for its size, and set against HSE06's band edges", "program": "VASP 6.6.1, with our DFT code for the band edges and the permittivity, and pydefect 0.10.1 for the correction"}, "notes": ["Charges from +1 to −1 were calculated, in a supercell of 60 atoms whose images lie 11.6 Å apart. There, at one mean-value k-point, away from Γ, VASP relaxed ten defect structures with PBEsol, and then, with r²SCAN, the best at each charge that the defect held. A relaxation stops, often at its first step in the second functional, once it is predicted to gain under 4 meV more in the first or 8 meV in the second, and that gain is counted. One that runs out of steps may have up to 50 meV left. The size correction (after Kumagai and Oba) uses a static permittivity of 27 to 28 by axis.", "Only the nearest neighbours are listed, so longer bonds may be left out.", "The remaining notes are on the crystal's structure and ground state.", "In an intermetallic compound, boride, carbide or silicide of a transition metal, the gap in r²SCAN can be too wide as well as too narrow."], "values": {"host_band_gap_eV": 1.44, "stable_charges": [1, 0], "further_charges_may_be_stable": true, "transition_levels": [{"charges": "+1/0", "above_valence_band_eV": 1.44, "below_conduction_band_eV": 0.01, "kind": "shallow donor"}], "formation_energy_with_fermi_level_at_valence_band_top_eV": {"+1": -0.63, "0": 0.81}, "formation_energy_with_fermi_level_in_mid_gap_eV": 0.1, "growth_for_these_energies": {"favours_the_defect": "most", "chemical_potentials_from_elements_at_0_K_eV": {"Sb": -0.28, "Sn": -0.09}, "in_equilibrium_with": ["solid Ta₄Pt₅Sn₅ from OQMD", "solid Ta₃Pt (structure by analogy)", "solid Ta₅Sb₄ from the Materials Project", "solid TaRuSb from the Materials Project"]}}, "structure": {"cell": {"a": 6.205, "c": 12.374}, "sites": [["Ta", "8d", 0.2424, 0.25, 0.125], ["Ru", "4a", 0, 0, 0], ["Pt", "4b", 0, 0, 0.5], ["Sn", "8d", 0.7547, 0.25, 0.125]], "relaxed_in": "r²SCAN", "starting_structure": "a calculated one from the Open Quantum Materials Database"}, "ground_state": {"method": "r²SCAN", "program": "our DFT code", "energy_above_hull_meV_per_atom": 0, "magnetic_order": "none"}, "notes_on_the_results": {"notes": ["Aligned by the mean electrostatic potential, HSE06's valence-band top lies 0.24 eV below r²SCAN's, and its conduction-band bottom 0.15 eV above r²SCAN's, whose gap is 1.05 eV with the supercell's settings. These values leave out spin–orbit coupling, which narrows the ground state's gap by 0.05 eV. Unless it is said below, a deep level stays put while those edges move, so its depth changes by that edge's shift.", "The level (+1/0) is shallow: no deeper state of its electron was found by a search that began in PBEsol, and a hydrogen-like model with a calculated band mass of 0.36 free-electron masses binds it by under 0.01 eV.", "At a charge of +1, it has 2 Ru at 2.64 Å, 2 Pt at 2.69 Å and 6 Ta at 3.05 to 3.20 Å, where Sn had 2 Ru at 2.67 Å, 2 Pt at 2.70 Å and 6 Ta at 3.03 to 3.18 Å.", "This method can miss carriers that trap themselves on low-spin Co in its oxides, so it may miss one on Pt and Ru here, and a shallow level may in truth be deep. At a charge of −1 the extra electrons spread widely from each of the search's usual starting structures that settled in PBEsol, whose conduction band lies too low. So four distorted starting structures were relaxed again at a k-point where that band lies 0.27 eV higher. None gave a settled structure with those electrons localised in the gap. A DX centre isn't ruled out.", "With the Fermi level less than 0.63 eV above the valence-band top its energy is below zero, so it would form until it had pushed the Fermi level back."], "on_the_method": {"known_error": "Twenty donors' levels were 0.15 eV from measured ones on average, but the seven deeper than 0.1 eV were 0.4 off and the worst 1.4; formation energies were 0.5 eV off for Schottky and Frenkel pairs, nearly all in halides, and a like calculation of neutral oxygen vacancies was 0.8 eV off."}}, "run_times": {"this_property": ["Our DFT code, r²SCAN single point (12 atoms, 36 k-points): 12 s on 4 vCPUs (Intel Xeon).", "Our DFT code, HSE06 single point with band energies (12 atoms, 75 k-points, bands at 4 k-points): 81 s on 16 vCPUs (AMD EPYC).", "Our DFT code, r²SCAN single point with band energies (12 atoms, 75 k-points, bands at 4 k-points): 10 s on 4 vCPUs (Intel Xeon).", "Our DFT code, r²SCAN DFPT Γ-point phonons, permittivity and Born charges with their ground state (12 atoms, 5×5×5 k-mesh, further k-points of its own for the field's response): 80 s on 16 vCPUs (AMD EPYC).", "pydefect, finite-size charge corrections, 9 runs: 2 to 3 s each on 4 vCPUs (AMD EPYC), summing to 19 s.", "Its runs, timed or not, include those on the perfect crystal, and any on an element, but not those behind its hull of competing phases."]}}